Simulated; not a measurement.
{"formula": "Cu3MgCr4O12", "space_group": "Im-3", "property": "plasma frequency and Fermi velocity", "method": {"name": "r²SCAN+U (U = 3 eV on Cu and 1 eV on Cr)", "program": "The DFT code and BoltzTraP2 26.3.1", "known_error": "In our tests on 28 metals, its plasma frequencies missed the measured ones by 13% in the median and were mostly too high, most of all in the magnets Fe and FeSn, at 1.7 and 2.6 times the measured."}, "notes": ["BoltzTraP2 interpolated the bands from 45 irreducible k-points. The sums over the Fermi surface are at 300 K, without spin–orbit coupling. The plasma frequency is Drude's, unscreened. All electrons are taken to have one mean free path λ, which isn't calculated. Correlations that make electrons heavier are left out.", "These figures depend on the U, and this method can leave a real Mott insulator metallic.", "These are the figures of the magnetic order that is given, and can change much with that order.", "The remaining notes are on the crystal's structure and ground state.", "r²SCAN+U can choose the wrong magnetic order, or give one to a crystal that really has none."], "caution": "The crystal's structure or ground state is in some doubt; see the notes after the results.", "structure": {"cell": {"a": 7.202}, "sites": [["Cu", "6b", 0, 0.5, 0.5], ["Mg", "2a", 0, 0, 0], ["Cr", "8c", 0.25, 0.25, 0.25], ["O", "24g", 0, 0.1727, 0.3059]], "relaxed_in": "r²SCAN+U (U = 3 eV on Cu and 1 eV on Cr)", "starting_structure": "a calculated one from the Alexandria database"}, "values": {"plasma_frequency_eV": 1.26, "rms_fermi_velocity_1e5_m_per_s": 0.99, "resistivity_times_mean_free_path_1e-16_ohm_m2": 32.9}, "ground_state": {"method": "r²SCAN+U", "program": "dft", "energy_above_hull_meV_per_atom": 109, "magnetic_order": "antiferromagnetic"}, "notes_on_the_results": {"notes": ["On their own k-mesh, these sums have 0.59 states per eV and atom at the Fermi level.", "The remaining notes are on the crystal's structure and ground state.", "The ground state's Fermi level lies about 0.2 eV below a gap of about 0.5 eV, with 2 holes between them for every 40 atoms.", "The crystal comes out as a metal with its U, which suits insulators: a U favours moments, and an order of charges or orbitals that would open a gap can be missed."]}, "run_times": {"this_property": ["r²SCAN+U single point with band energies, 4 runs (40 atoms, 250 k-points, spin-polarised): from 54 s (bands at 45 k-points) to 2.9 min (bands at 160 k-points) on 16 vCPUs, summing to 5.8 min.", "BoltzTraP2, band interpolation and Boltzmann transport, 2 runs (40 atoms): 4 s (18 bands, 22 irreducible k-points) and 5 s (16 bands, 45 irreducible k-points) on 4 vCPUs (AMD EPYC).", "Together these used 94 vCPU-minutes."]}}